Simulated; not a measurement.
{"formula": "Zr5CuZn4", "space_group": "P4/mmm", "property": "plasma frequency and Fermi velocity", "method": {"name": "r²SCAN", "program": "The DFT code and BoltzTraP2 26.3.1", "known_error": "In our tests on 28 metals, its plasma frequencies missed the measured ones by 13% in the median and were mostly too high, most of all in the magnets Fe and FeSn, at 1.7 and 2.6 times the measured."}, "notes": ["BoltzTraP2 interpolated the bands from 759 irreducible k-points. The sums over the Fermi surface are at 300 K, without spin–orbit coupling. The plasma frequency is Drude's, unscreened. All electrons are taken to have one mean free path λ, which isn't calculated. Correlations that make electrons heavier are left out."], "structure": {"cell": {"a": 3.3, "c": 16.646}, "sites": [["Zr", "1a", 0, 0, 0], ["Zr", "2g", 0, 0, 0.2015], ["Zr", "2g", 0, 0, 0.403], ["Cu", "1d", 0.5, 0.5, 0.5], ["Zn", "2h", 0.5, 0.5, 0.1007], ["Zn", "2h", 0.5, 0.5, 0.3028]], "relaxed_in": "r²SCAN", "starting_structure": "a calculated one from the Alexandria database"}, "values": {"plasma_frequency_eV": 2.56, "rms_fermi_velocity_1e5_m_per_s": 2.61, "resistivity_times_mean_free_path_1e-16_ohm_m2": 21.6, "lowest_plasma_frequency_eV": 2.11, "highest_plasma_frequency_eV": 2.76, "resistivity_times_mean_free_path_along_best_axis_1e-16_ohm_m2": 18.2, "resistivity_times_mean_free_path_along_worst_axis_1e-16_ohm_m2": 34.4}, "ground_state": {"method": "r²SCAN", "program": "dft", "energy_above_hull_meV_per_atom": 21, "magnetic_order": "none"}, "notes_on_the_results": {"notes": ["The plasma frequency is 2.76 eV in the ab plane and 2.11 along c, with a root mean square of 2.56. On their own k-mesh, these sums have 0.67 states per eV and atom at the Fermi level.", "The resistivity times λ is 18.2 × 10⁻¹⁶ Ω m² in the ab plane and 34.4 along c, with a harmonic mean of 21.6."]}, "run_times": {"this_property": ["r²SCAN single point with band energies (10 atoms, 288 k-points, bands at 56 k-points): 13 s on 4 vCPUs (AMD EPYC).", "r²SCAN single point with band energies, 6 runs (10 atoms, 288 k-points): from 11 s (bands at 128 k-points) to 21 s (bands at 320 k-points) on 16 vCPUs (AMD EPYC), summing to 97 s.", "BoltzTraP2, band interpolation and Boltzmann transport, 4 runs (10 atoms): from 3 s (9 bands, 56 irreducible k-points) to 7 s (9 bands, 759 irreducible k-points) on 4 vCPUs (AMD EPYC), summing to 16 s.", "Together these used 28 vCPU-minutes."]}}